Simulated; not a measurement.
{"formula": "Dy2O3", "space_group": "P-3m1", "property": "self-trapping of a carrier as a small polaron", "of": {"carrier": "electron"}, "method": {"name": "r²SCAN supercell at one k-point, searched from several distortions in PBEsol, with the carrier's self-interaction avoided by taking its energy from an orbital of the distorted, neutral cell and its forces from a run with a twentieth of it, and corrected for the cell's size", "program": "VASP 6.6.1, with our DFT code for the permittivities, and pydefect 0.10.1 for the correction", "known_error": "In 34 cases in oxides and halides, of which only three were free holes, it agreed with measurement on whether a carrier traps itself."}, "notes": ["The 4f shell of Dy is frozen, so the electron can't go into it here. If it does in the real crystal, it is trapped more deeply.", "The remaining notes are on the crystal's structure and ground state.", "Dy is calculated as trivalent, with its 4f electrons held in the core, so their moment and levels are left out. Its PAW file is pslibrary's, regenerated with an added f projector that was set by agreement with VASP.", "The gap in r²SCAN is usually too narrow, but the 4f levels that are left out, above all Pr's and Tb's, can really lie inside a wide gap, and make the real one narrower still."], "caution": "Some of these results are doubtful; see the notes after them.", "structure": {"cell": {"a": 3.656, "c": 5.808}, "sites": [["Dy", "2d", "1/3", "2/3", 0.2491], ["O", "1a", 0, 0, 0], ["O", "2d", "1/3", "2/3", 0.6459]], "relaxed_in": "r²SCAN", "starting_structure": "a calculated one from the Open Quantum Materials Database"}, "values": {"trapping_energy_eV": null}, "ground_state": {"method": "r²SCAN", "program": "our DFT code", "energy_above_hull_meV_per_atom": 44, "magnetic_order_without_4f_moments": "none"}, "notes_on_the_results": {"notes": ["The supercell has 70 atoms, and its images lie 9.7 Å apart. In that cell, at one mean-value k-point, away from Γ, VASP relaxed two starting distortions with PBEsol, and then with r²SCAN the two lowest that stayed localised. In r²SCAN, at that k-point, the undistorted cell's lowest empty orbital is 79% on Dy and 21% on O, counting only what lies within spheres about the atoms, which would miss much of it if it is s-like. The electron's level is the energy of the lowest empty orbital of the distorted, neutral cell.", "The numbers below aren't settled, and the electron may not be trapped at all, since it is spread over many atoms, and bound only by the correction for the cell's size.", "The electron traps itself, and gains 0.29 eV over a free one at the conduction-band bottom. Its level lies 1.41 eV below that edge, and the distortion costs 1.12 eV of that. But little of this electron lies on any one atom. Beside defects, such electrons came out up to 1 eV deeper than in HSE06, so it may really be free.", "11% of its orbital is on one Dy, with 49% in all on five more Dy, up to 5.0 Å away. The first Dy's 7 bonds to O, of 2.20 to 2.56 Å, change by between −0.03 and +0.11 Å.", "These energies already include pydefect's correction for the cell's small size, mostly for the ions' polarisation beyond it. It lowers the electron's energy by 0.39 eV and deepens its level by 0.76 eV, but those parts depend on the supercell, and only the totals belong to the crystal. The correction uses a high-frequency permittivity of 4.1 to 4.2 by axis, and a static permittivity of 18.4 to 18.8 by axis.", "Hopping barrier: not settled, since at a hop's midpoint the carrier spreads too far for this cell to show whether it is still bound.", "The remaining notes are on the crystal's structure and ground state.", "The crystal lies 44 meV per atom above another structure of this formula, one from the Materials Project in space group Ia-3."]}, "run_times": {"this_property": ["Our DFT code, r²SCAN single point (5 atoms, 196 k-points): 5 s on 4 vCPUs (AMD EPYC).", "Our DFT code, r²SCAN DFPT Γ-point phonons, permittivity and Born charges with their ground state (5 atoms, 196 k-points, 256-point k-mesh for the field's response in a reduced basis, 864-point k-mesh for the sum of the electric susceptibility): 90 s on 4 vCPUs (AMD EPYC).", "pydefect, finite-size charge corrections, 8 runs: 3 to 5 s each on 4 vCPUs (AMD EPYC), summing to 28 s."]}}